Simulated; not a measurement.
{"formula": "Ba2PoO4", "space_group": "I4/mmm", "property": "Bader charges", "method": {"name": "r²SCAN, with Bader's analysis of the density", "program": "our DFT code", "known_error": "In our tests on over 100 crystals, our DFT code's and VASP's mean charges of an element differed by 0.01 e in the median, and by about 0.3 e at most, in perchlorates, where our DFT code's match a calculation with all the electrons."}, "notes": ["Sites are numbered by element in the order of the structure's list, and are given only where an element's atoms differ by 0.05 e or more.", "A Bader charge is not an oxidation state: in a salt it's usually smaller, and in an alloy it also counts how the atoms share the space.", "Our own script averages the atoms' charges, and gives any maximum of the density on a bond between two like atoms of a non-metal or metalloid to those atoms.", "The values leave out spin–orbit coupling.", "The remaining notes are on the crystal's structure and ground state.", "Nearly all the compounds of Po from which the hull is built are copies of like elements' compounds, so a missing competing phase is likelier than usual.", "The ground state's two gaps alone don't show whether spin–orbit coupling has inverted the bands.", "Without spin–orbit coupling, the gap in r²SCAN of a compound of Pb, Bi or Po can be far wider than the real one, as it is in PbTe and Bi₂Te₃.", "With spin–orbit coupling a gap in r²SCAN is usually too narrow, unless the bands are inverted, so it needn't be nearer the real one than the gap without."], "values": {"mean_charges_e": {"Ba": 1.56, "Po": 2.33, "O": -1.36}, "charges_of_unlike_sites_e": {"O1": -1.34, "O2": -1.39}, "mean_basin_volumes_Å3": {"Ba": 25.6, "Po": 14.8, "O": 16.3}}, "structure": {"cell": {"a": 4.408, "c": 13.517}, "sites": [["Ba", "4e", 0, 0, 0.3527], ["Po", "2a", 0, 0, 0], ["O", "4c", 0, 0.5, 0], ["O", "4e", 0, 0, 0.1672]], "relaxed_in": "r²SCAN", "starting_structure": "a guess, made by putting other elements into another crystal's structure, with its cell estimated from like compounds, by learned potentials and a fit to DFT's volumes"}, "ground_state": {"method": "r²SCAN", "program": "our DFT code", "energy_above_hull_meV_per_atom": 4, "magnetic_order": "none"}, "notes_on_the_results": {"notes": ["The remaining notes are on the crystal's structure and ground state.", "An estimate puts this formula's other structure higher. It rests on a stored DFT result in VASP's r²SCAN, shifted by a fit to the scale of our DFT code's r²SCAN. Only the shift depends on a structure that a learned potential relaxed."]}, "run_times": {"this_property": ["Our DFT code, r²SCAN single point with Bader charges (7 atoms, 288 k-points): 13 s on 4 vCPUs (Intel Xeon)."]}}